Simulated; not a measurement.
{"material": "amorphous Ga₆₅Al₂₉Sn₆ oxide", "family": "amorphous oxide semiconductors", "design": {"base": "Ga", "second": "Al", "second_percent": 29, "third": "Sn", "third_percent": 6, "fourth": null, "fourth_percent": 0}, "nominal_atomic_percent": {"Al": 11.46, "Ga": 25.69, "O": 60.47, "Sn": 2.37}, "method": "One cell of this glass, which learned potentials quenched from the melt and DFT then relaxed. One cell's values scatter about the glass's. Springs kept the hot anions from pairing. So fast a quench leaves more disorder than a real glass has, and the composition may really crystallise or unmix. VASP then calculated the cells in r²SCAN+rVV10 at one k-point, without spin. A cell counts as relaxed if no force is over 0.15 eV/Å. A learned potential proposes how the ions follow a strain or a field, and directions in which it slides are pinned. That can leave one cell's modulus a fifth too high. The moduli are Voigt's averages, an upper bound. Neighbours are counted within 1.32 times the cation's usual distance to its three nearest anions, and their means are over the cations. The mean bond length averages each kind of bond's median. The formation energy is from the elements' crystals and molecules, whose runs had their own cutoff and k-meshes, with no correction. The electrons' responses are plain r²SCAN's. The spectrum is of independent electrons on a finer mesh, with the empty bands raised by HSE06's shift. Tauc's line is fitted where α is 30,000 to 200,000 per cm, and no gap is given where it ends well below the cells' lowest transitions. The index is at 633 nm, from ε∞ in a finite field, with that spectrum's dispersion.", "check_against_measurements": {"summary": "Against measurements on dense films and bulk glasses of oxides and oxynitrides, this method's mean error, and its root-mean-square error in a change, were: density 1% low and 5% (45 cases); Young's modulus 18% low and 21% (29 cases); index 1% high and 3% (34 cases); dielectric constant κ 3% low and 37% (76 cases); Tauc gap 13% low and 23% (31 cases, and 1 with no value). Over amorphous materials of all sorts, they were 1% high and 2% for 50 bond lengths, and 1% high and 13% for 53 coordination numbers. No formation energy or thermal conductivity was compared.", "properties": {"density": {"bar": "met", "least_change_taken_as_resolved": "12%"}, "Young's modulus": {"bar": "missed, with an error in a change of 21% (23% among films), against a bar of 11% and 64% for predicting no change", "least_change_taken_as_resolved": "26%"}, "refractive index": {"bar": "missed, with an error in a change of 4.1% among films, against a bar of 3.5% and 19% for predicting no change", "least_change_taken_as_resolved": "7%"}, "dielectric constant κ": {"bar": "missed, with an error in a change of 37% (45% among films), against a bar of 15% and 90% for predicting no change", "least_change_taken_as_resolved": "57%"}, "mean bond length": {"bar": "missed, with an error in a change of 2.7% among films, against a bar of 2% and 22% for predicting no change", "least_change_taken_as_resolved": "4%"}, "mean coordination number": {"bar": "missed, with an error in a change of 13% (15% among films), against a bar of 10% and 69% for predicting no change", "least_change_taken_as_resolved": "17%"}}}, "atoms_in_the_cell": {"Al": 12, "Ga": 26, "O": 61, "Sn": 2}, "density_g_per_cm3": 4.886, "youngs_modulus_gpa": 137.223, "mean_coordination": 4.8, "mean_bond_length_angstrom": 1.894, "formation_energy_ev_per_atom": -2.362, "static_dielectric_constant": 11.374, "refractive_index": 1.852, "bulk_modulus_gpa": 136.755, "shear_modulus_gpa": 51.481, "electronic_dielectric_constant": 3.343, "hse06_gap_between_levels_at_gamma_ev": 3.844, "failures": [], "structure_from_the_learned_potential": {"cubic_cell_side_angstrom": 10.457, "positions_angstrom": {"Al": [[8.559, 5.608, 7.297], [0.25, 0.037, 8.918], [3.079, 3.054, 8.195], [0.751, 2.327, 10.32], [0.351, 1.438, 5.815], [8.507, 10.185, 0.836], [2.298, 5.373, 6.11], [9.118, 9.331, 5.472], [9.18, 8.353, 8.852], [2.082, 4.638, 0.377], [3.338, 2.233, 5.545], [9.193, 2.404, 7.919]], "Ga": [[4.003, 10.355, 7.973], [1.53, 8.173, 7.019], [2.375, 10.051, 0.809], [5.314, 0.204, 0.269], [6.83, 7.801, 4.08], [10.426, 4.16, 2.262], [1.251, 9.291, 3.966], [6.1, 0.326, 4.331], [4.28, 4.488, 2.744], [8.668, 4.169, 10.112], [10.152, 6.697, 4.592], [5.926, 3.071, 4.834], [2.207, 6.641, 3.023], [7.454, 5.045, 2.49], [7.285, 10.439, 7.179], [4.071, 7.854, 5.54], [0.632, 6.268, 9.149], [5.282, 4.389, 0.159], [6.305, 7.812, 7.794], [7.689, 2.031, 1.996], [6.083, 2.64, 8.409], [5.143, 5.29, 7.291], [0.327, 1.408, 2.884], [6.834, 7.39, 0.611], [4.284, 8.912, 2.381], [8.994, 3.82, 4.921]], "O": [[0.004, 7.677, 10.302], [10.172, 3.041, 3.729], [9.209, 10.01, 9.707], [6.717, 6.741, 2.633], [1.826, 1.621, 4.914], [0.574, 8.934, 8.302], [9.592, 2.351, 9.692], [9.192, 0.851, 2.037], [6.795, 3.589, 9.858], [1.421, 5.315, 1.937], [6.717, 1.856, 3.522], [9.401, 5.67, 2.995], [8.619, 7.93, 4.516], [10.263, 0.105, 4.716], [7.326, 4.273, 4.305], [3.251, 1.49, 7.344], [4.945, 1.294, 5.361], [4.655, 7.059, 8.214], [3.631, 4.045, 1.033], [1.568, 6.358, 7.404], [1.298, 0.643, 10.18], [3.946, 6.005, 5.958], [3.337, 9.443, 9.507], [0.16, 1.159, 7.585], [8.145, 5.906, 0.633], [9.4, 5.419, 5.753], [6.872, 6.069, 7.28], [4.496, 4.06, 8.707], [7.419, 8.01, 9.311], [2.604, 3.718, 6.597], [7.581, 10.37, 5.345], [3.062, 8.527, 4.004], [5.743, 9.643, 7.717], [5.953, 4.064, 1.97], [9.422, 2.538, 6.117], [5.416, 8.736, 0.653], [0.559, 7.73, 2.985], [1.377, 10.388, 2.473], [2.41, 6.12, 9.898], [0.437, 8.332, 5.509], [0.936, 2.683, 1.554], [3.968, 6.257, 3.039], [1.99, 3.282, 9.525], [9.527, 6.73, 8.17], [4.163, 3.464, 4.287], [5.807, 9.27, 3.368], [5.845, 3.546, 6.685], [0.1, 4.825, 10.322], [8.634, 9.146, 7.217], [2.853, 8.204, 1.326], [4.99, 1.259, 9.236], [1.455, 5.888, 4.65], [8.773, 4.13, 8.172], [5.887, 7.939, 5.662], [3.979, 0.233, 1.581], [7.577, 1.597, 7.912], [8.287, 8.554, 1.467], [7.004, 0.718, 0.829], [3.138, 9.015, 6.693], [8.587, 3.605, 1.592], [5.345, 6.235, 0.202]], "Sn": [[3.882, 7.507, 10.041], [9.671, 7.086, 1.511]]}}, "structure_relaxed_by_dft": {"cubic_cell_side_angstrom": 10.442, "positions_angstrom": {"Al": [[8.553, 5.595, 7.288], [0.255, 0.031, 8.906], [3.066, 3.046, 8.175], [0.753, 2.324, 10.307], [0.346, 1.437, 5.804], [8.499, 10.185, 0.839], [2.295, 5.357, 6.081], [9.108, 9.312, 5.47], [9.166, 8.34, 8.846], [2.068, 4.633, 0.374], [3.324, 2.222, 5.526], [9.182, 2.394, 7.91]], "Ga": [[3.985, 10.341, 7.957], [1.531, 8.152, 7.011], [2.366, 10.031, 0.816], [5.3, 0.19, 0.263], [6.822, 7.783, 4.075], [10.425, 4.171, 2.261], [1.245, 9.3, 3.973], [6.089, 0.326, 4.331], [4.277, 4.491, 2.74], [8.661, 4.159, 10.098], [10.145, 6.69, 4.586], [5.912, 3.074, 4.83], [2.221, 6.676, 2.994], [7.452, 5.041, 2.478], [7.269, 10.421, 7.171], [4.069, 7.834, 5.53], [0.633, 6.259, 9.132], [5.265, 4.374, 0.149], [6.305, 7.798, 7.775], [7.653, 2.046, 1.981], [6.075, 2.631, 8.397], [5.133, 5.286, 7.287], [0.333, 1.419, 2.884], [6.826, 7.376, 0.616], [4.284, 8.878, 2.38], [8.969, 3.814, 4.915]], "O": [[0.0, 7.669, 10.291], [10.173, 3.054, 3.734], [9.202, 9.995, 9.698], [6.705, 6.735, 2.612], [1.816, 1.601, 4.885], [0.58, 8.909, 8.304], [9.579, 2.342, 9.684], [9.179, 0.87, 2.03], [6.792, 3.578, 9.848], [1.427, 5.336, 1.929], [6.711, 1.859, 3.529], [9.386, 5.673, 2.994], [8.609, 7.915, 4.51], [10.236, 0.106, 4.707], [7.303, 4.29, 4.299], [3.225, 1.484, 7.326], [4.926, 1.288, 5.363], [4.646, 7.041, 8.2], [3.612, 4.045, 1.033], [1.572, 6.331, 7.384], [1.3, 0.646, 10.162], [3.943, 5.984, 5.939], [3.326, 9.424, 9.502], [0.159, 1.147, 7.571], [8.146, 5.902, 0.627], [9.399, 5.411, 5.752], [6.871, 6.05, 7.272], [4.48, 4.051, 8.697], [7.409, 8.001, 9.305], [2.591, 3.704, 6.577], [7.579, 10.352, 5.335], [3.05, 8.516, 4.001], [5.727, 9.628, 7.718], [5.951, 4.038, 1.961], [9.407, 2.534, 6.112], [5.403, 8.713, 0.651], [0.549, 7.745, 2.981], [1.373, 10.375, 2.461], [2.407, 6.11, 9.877], [0.428, 8.326, 5.511], [0.953, 2.695, 1.549], [3.994, 6.275, 3.026], [1.984, 3.279, 9.507], [9.51, 6.719, 8.165], [4.14, 3.455, 4.279], [5.807, 9.25, 3.364], [5.843, 3.537, 6.678], [0.109, 4.813, 10.312], [8.622, 9.122, 7.212], [2.833, 8.166, 1.332], [4.969, 1.261, 9.221], [1.469, 5.893, 4.627], [8.771, 4.12, 8.16], [5.888, 7.925, 5.668], [3.974, 0.22, 1.594], [7.571, 1.591, 7.907], [8.282, 8.555, 1.474], [6.988, 0.714, 0.818], [3.139, 9.002, 6.687], [8.586, 3.609, 1.592], [5.336, 6.22, 0.199]], "Sn": [[3.875, 7.488, 10.022], [9.662, 7.09, 1.518]]}}, "run_times": ["melt and quench on the learned potential PET-MAD-S 1.6 (with VASP's single points, to correct its pressure), 6 runs (96 to 101 atoms): 2,041 to 4,672 s each on 16 vCPUs (AMD EPYC, Intel Xeon).", "r²SCAN+rVV10 relaxation in VASP, 6 runs (96 to 101 atoms): 486 to 1,425 s each on 16 vCPUs (AMD EPYC, Intel Xeon).", "r²SCAN response to a field in VASP, 4 runs (96 to 101 atoms): 906 to 1,727 s each on 16 vCPUs (AMD EPYC, Intel Xeon).", "r²SCAN+rVV10 force constants in VASP, 4 runs (96 to 101 atoms): 1,015 to 2,172 s each on 16 vCPUs (AMD EPYC, Intel Xeon).", "r²SCAN+rVV10 elastic constants in VASP, 5 runs (96 to 101 atoms): 1,501 to 2,741 s each on 16 vCPUs (AMD EPYC, Intel Xeon).", "HSE06 levels in VASP, 4 runs (96 to 101 atoms): 184 to 368 s each on 16 vCPUs (AMD EPYC, Intel Xeon).", "r²SCAN optical spectrum in VASP, 4 runs (96 to 101 atoms): 1,114 to 1,791 s each on 16 vCPUs (AMD EPYC, Intel Xeon).", "r²SCAN+rVV10 elastic constants in VASP, with no result: 1,768 s on 16 vCPUs (Intel Xeon)."]}